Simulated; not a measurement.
{"formula": "SrEuGe2N4", "space_group": "I-4", "property": "band gap", "method": {"name": "HSE06, without phonons or spin–orbit coupling", "program": "our DFT code", "known_error": "In our tests on three rock-salt chalcogenides of divalent europium, HSE06's gap was 1 to 1.5 eV narrower than the measured one, and we have no test on its other compounds."}, "notes": ["The least direct gap is taken within one spin.", "With divalent europium this gap depends on the code: VASP's is usually about 0.3 eV narrower than our DFT code's.", "HSE06 with spin–orbit coupling isn't set up here for magnets.", "Coordinates of k are in the reciprocal axes of the conventional cell.", "The remaining notes are on the crystal's structure and ground state.", "r²SCAN can make the volume of a compound of divalent Eu 5% too small.", "r²SCAN puts europium's filled 4f states too high, so the real gap may be much wider than r²SCAN's.", "r²SCAN can choose the wrong magnetic order, or give one to a crystal that really has none."], "structure": {"cell": {"a": 5.63, "c": 7.17}, "sites": [["Sr", "2a", 0, 0, 0], ["Eu", "2c", 0, 0.5, 0.25], ["Ge", "2b", 0, 0, 0.5], ["Ge", "2d", 0, 0.5, 0.75], ["N", "8g", 0.1521, 0.2489, 0.6259]], "relaxed_in": "r²SCAN", "starting_structure": "a calculated one from the Open Quantum Materials Database"}, "values": {"band_gap_eV": 2.52, "gap_type": "indirect", "valence_top_at": "zone-boundary point k = (0.5, 0.5, 0)", "conduction_bottom_at": "Γ", "least_direct_gap_eV": 2.58, "least_direct_gap_at": "Γ", "band_gap_with_spin_orbit_eV": null}, "ground_state": {"method": "r²SCAN", "program": "our DFT code", "energy_above_hull_meV_per_atom": 37, "band_gap_eV": 0.74, "magnetic_order": "ferromagnetic"}, "notes_on_the_results": {"notes": ["Both edges belong to the majority spin."]}, "run_times": {"this_property": ["Our DFT code, HSE06 single point with band energies (8 atoms, 4×4×4 k-mesh, bands at 2 k-points, spin-polarised): 26 s on 16 vCPUs (Intel Xeon)."]}}